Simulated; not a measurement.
{"formula": "Fe5NiRh2", "space_group": "I4/mmm", "property": "magnetocrystalline anisotropy and orbital moments", "method": {"name": "r²SCAN with spin–orbit coupling, in the projected form, by second variation, summed by tetrahedra, without the spins' canting", "program": "dft", "known_error": "On 20 ferromagnetic metals in our tests, given their measured structures and orders, it had the measured easy direction for 16 and the anisotropy constant within a factor of two for 10, but another order can reverse its sign. r²SCAN has no unique form for spins that can tilt. On 60 random magnets with small cells, in the DFT code but with smearing, older PAW data and coarser k-meshes, the spin–orbit part in its multicollinear form, which we trust less, differed from the projected form's by a median of 21%, and had the other sign for 6."}, "notes": ["These values belong to the calculated collinear order, which may well not be the real one, and another order would have others.", "The anisotropy is for 0 K, and includes the dipolar energy. We haven't tested the orbital moments against measurements.", "An element's sites are numbered as they come in the structure.", "The remaining notes are on the crystal's structure and ground state.", "r²SCAN puts the magnetic metals Cr, Fe and Co too low in energy beside many of their compounds, so one that has been made can seem unstable, most of all where that element is among its competing phases.", "r²SCAN can give a metal moments that are too large, or that the real one lacks, and can choose the wrong order."], "caution": "The crystal's structure or ground state is in some doubt; see the notes after the results.", "values": {"anisotropy_constant_MJ_per_m3": -0.88, "anisotropy_energy_meV_per_magnetic_atom": -0.092, "easy_plane_at_right_angles_to": "c", "direction_is_clear_of_the_k_point_error": true, "field_that_turns_it_out_of_the_plane_T": 1.0, "spin_magnetisation_T": 2.11, "orbital_moments_μB": {"spins along c": {"Fe1": 0.042, "Fe2": 0.054, "Ni": 0.049, "Rh": 0.062}, "spins along a": {"Fe1": 0.046, "Fe2": 0.062, "Ni": 0.062, "Rh": 0.063}}}, "structure": {"cell": {"a": 4.145, "c": 11.661}, "sites": [["Fe", "2a", 0, 0, 0], ["Fe", "8g", 0, 0.5, 0.1191], ["Ni", "2b", 0, 0, 0.5], ["Rh", "4e", 0, 0, 0.2514]], "relaxed_in": "r²SCAN", "starting_structure": "a calculated one from the Alexandria database"}, "ground_state": {"method": "r²SCAN", "program": "dft", "energy_above_hull_meV_per_atom": 39, "magnetic_order": "ferromagnetic"}, "notes_on_the_results": {"notes": ["Spin–orbit coupling is added to the collinear state by second variation. In r²SCAN the spin moments within atomic spheres are Fe1 2.72, Fe2 3.25, Ni 1.00, Rh 1.03 μB. The magnetic atoms are taken to be those of Fe1, Fe2 and Ni.", "The spins lie in the plane at right angles to c. Along c they cost 0.092 meV per magnetic atom more, so K = −0.88 MJ/m³, to within about 0.06 from the k-points and how they are summed.", "In meV per magnetic atom, the energy along a less that along c is made of −0.077 from spin–orbit coupling in second variation with smearing, −0.012 from removing the smearing and −0.003 from the dipolar fields between the atoms (without a sample's shape). Half the change in each element's spin–orbit energy is Fe −0.101, Ni +0.009, Rh +0.015. That splits what two elements cause together equally between them, and would add up to the first part if second order were exact.", "Orbital moments are means over a site's atoms, projected on orthogonalised (Löwdin) atomic orbitals, in second variation, and positive where parallel to the atom's spin.", "As a magnet it has no easy axis, and so no magnetic hardness.", "The dipolar part is summed over the spin density of the run without spin–orbit coupling. It leaves out each atom's field on itself, taking an atom to be all the points that lie nearest to it.", "In its projected form, r²SCAN sees the spin density only along the direction that is being tested, so a tilt of the spins away from that direction has no exchange field. Symmetry lets the spins cant when they lie along some of these directions. The projected form leaves out the energy of that canting, which can exceed the whole anisotropy, and reverse its sign.", "The finest k-mesh has 4,096 points. The directions' energies are summed on it by tetrahedra, which have no smearing but converge more slowly with the k-mesh. The density, the spin and orbital moments and the elements' shares have a Gaussian smearing of 0.1 eV. The PAW data and the cutoff, of 561 eV, are the defaults of the DFT code.", "The remaining notes are on the crystal's structure and ground state.", "The ground state leaves out spin–orbit coupling, which is strong on Rh, and can change or remove the moments, and with them the order and any gap."]}, "run_times": {"this_property": ["r²SCAN single point (8 atoms, 512 k-points, spin-polarised): 24 s on 4 vCPUs (Intel Xeon).", "NumPy and SciPy, dipolar sum over the spin density: 3 s on 4 vCPUs (Intel Xeon).", "r²SCAN single point with force-theorem magnetic anisotropy, continued from the converged state, 2 runs (8 atoms, 512 k-points, spin-polarised): 84 s and 4.0 min (4,096-point k-mesh for the non-self-consistent bands) on 4 vCPUs (Intel Xeon).", "Together these used 23 vCPU-minutes."]}}